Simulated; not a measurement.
{"formula": "Ag2In2Te3S", "space_group": "C2", "property": "large polarons", "method": {"name": "r²SCAN+rVV10, by Fröhlich's model and Feynman's solution of it, from the band masses, the Born charges and the vibrations at Γ, with the response to a field in r²SCAN", "program": "dft", "known_error": "In our tests on six simple semiconductors and halides, the electrons' coupling lay within 20% of the value that follows from measurements in five (listed by Devreese, arXiv:cond-mat/0004497) and was half of it in CuCl (whose measured phonon we took from memory), and holes, edges of d or f bands and compounds of Pb, Bi or Po weren't tested."}, "notes": ["Spin–orbit coupling is left out. Where an edge is made of the levels of In or Te, other than s levels, it can change that carrier's mass severalfold, and the other values change with the mass.", "Masses are in electron masses, at the polar phonons' energy from each band edge, and α is the Fröhlich coupling. The model leaves out short-range forces, which can trap a carrier whatever its α.", "The remaining notes are on the crystal's structure and ground state.", "r²SCAN+rVV10 puts Cu's and Ag's filled d levels too high, so such a compound's gap is typically 0.6 to 1.1 eV too narrow, and can close.", "With spin–orbit coupling a gap in r²SCAN+rVV10 is usually too narrow, so it needn't be nearer the real one than the gap without."], "caution": "Some of these results are doubtful; see the notes after them.", "structure": {"cell": {"a": 13.753, "b": 6.366, "c": 6.272, "beta": 116.12}, "sites": [["Ag", "4c", 0.1113, 0, 0.8247], ["In", "4c", 0.1216, 0.4691, 0.3816], ["Te", "2a", 0, 0.735, 0], ["Te", "4c", 0.248, 0.2225, 0.2353], ["S", "2b", 0, 0.2532, 0.5]], "relaxed_in": "r²SCAN+rVV10", "starting_structure": "a calculated one, made by putting other elements into a structure from the Materials Project or the Crystallography Open Database and relaxing it with the learned potential PET-OMat"}, "values": {"electron_frohlich_coupling": 0.197, "electron_polaron_binding_meV": 4.2, "electron_polaron_mass_m_e": 0.084, "hole_frohlich_coupling": 0.4, "hole_polaron_binding_meV": 8.6, "hole_polaron_mass_m_e": 0.32, "mean_longitudinal_polar_phonon_meV": 22}, "ground_state": {"method": "r²SCAN+rVV10", "program": "dft", "energy_above_hull_meV_per_atom": 22, "magnetic_order": "none"}, "notes_on_the_results": {"notes": ["ε∞ is 9.02 and ε₀ is 11.9, and 1/ε∞ − 1/ε₀, as a mean over directions, is 0.0268. The longitudinal polar modes that screen most lie between 13 and 38 meV.", "Electrons, at Γ: the conductivity mass is 0.081, and α uses ⟨√m⟩² = 0.079. Summed over the polar modes, α is 0.20, and with a mean phonon of 21 meV the length √(ħ/2mω) is 47.3 Å. The polaron is bound by 4.2 meV, and its mass is 0.084.", "Holes, at Γ: the conductivity mass is 0.29, and α uses ⟨√m⟩² = 0.33. Summed over the polar modes, α is 0.40, and with a mean phonon of 21 meV the length √(ħ/2mω) is 23.4 Å. The polaron is bound by 8.6 meV, and its mass is 0.32. With the band's anisotropy, the coupling adds to the polaron's mass, to first order, as α = 0.58 would in a round band. By direction and band, the masses run from about 0.071 to 1.1 or more, so one mass stands for them only roughly.", "Each band within 0.12 eV of an edge is calculated out to 0.4 Å⁻¹ from it, and interpolated smoothly between the calculated directions. The conductivity mass is from the carriers' mean squared speed in those bands, by Boltzmann's weights. Their kT is set to two fifths of the phonons' energy, so that a parabolic band's current would be carried at that energy.", "For the coupling and the range of masses, a band is taken as a parabola in each direction, which understates α and the polaron's mass where it flattens further out. Where it doesn't reach the phonons' energy, the parabola is fitted where it comes nearest to that, and is rough. In the coupling, a split-off band counts by its Boltzmann factor at 300 K, or is left out if it's over 0.04 eV away and flat in some direction. A polaron's mass is the conductivity mass times the factor that Feynman's whole solution gives for the ellipsoid that best fits its band.", "With so narrow a calculated gap, ε∞ and a light band's mass can be far off, and the polarons' values with them."]}, "run_times": {"this_property": ["r²SCAN+rVV10 finite-difference Γ-point phonons with their ground state (8 atoms, 147 k-points): 2.5 min on 16 vCPUs (AMD EPYC).", "r²SCAN DFPT permittivity and Born charges with their ground state (8 atoms, 147 k-points, 147-point k-mesh for the density and further k-points of its own for the field's response): 88 s on 16 vCPUs (Intel Xeon).", "r²SCAN+rVV10 single point with band energies (8 atoms, 96 k-points, bands at 105 k-points): 35 s on 16 vCPUs (Intel Xeon).", "Together these used 73 vCPU-minutes."]}}